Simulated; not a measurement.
{"formula": "V2RuRh3", "space_group": "P2/m", "property": "magnetic moments under pressure", "method": {"name": "r²SCAN, from cells of slightly less and more volume with the shape and atoms relaxed, at 0 K", "program": "dft", "known_error": "In our tests of r²SCAN on three strongly magnetic metals, the net moment's fall with pressure was within 12% of the measured one in two of them, but three times too small in YFe₂, and in 29 crystals whose d ln m/d ln V was 1 or more, another meta-GGA found no magnetic order in half, and typically differed by a factor of two in the rest."}, "caution": "The crystal's structure or ground state is in some doubt; see the notes after the results.", "values": {"log_moment_slope_with_log_volume": 4.87, "hydrostatic_bulk_modulus_GPa": 260}, "structure": {"cell": {"a": 4.649, "b": 2.692, "c": 6.616, "beta": 102.56}, "sites": [["V", "2m", 0.223, 0, 0.6682], ["Ru", "1a", 0, 0, 0], ["Rh", "1e", 0.5, 0.5, 0], ["Rh", "2n", 0.2685, 0.5, 0.3387]], "relaxed_in": "r²SCAN", "starting_structure": "a calculated one from the Alexandria database"}, "ground_state": {"method": "r²SCAN", "program": "dft", "energy_above_hull_meV_per_atom": 68, "magnetic_order": "antiferromagnetic"}, "notes_on_the_results": {"notes": ["With 2% less and more volume (steps of 0.02 in ln V), and the shape and atoms relaxed, in the same magnetic order, the pressure changes by +5.45 and −4.94 GPa, which is a bulk modulus of 260 GPa. Each 1% of volume changes a by 0.33%, b by 0.35% and c by 0.32%, and the angles too.", "The integral of the spin density's size, which is 0.30 μB per atom, changes by −9.69% when squeezed and by +9.81% when stretched, so d ln m/d ln V is 4.87.", "The remaining notes are on the crystal's structure and ground state.", "Only some starts reach its moments, and DFT often gives such a metal moments that the real one lacks, so this one's may not be real."]}, "run_times": {"this_property": ["r²SCAN relaxation in a fixed cell, 7 runs (12 atoms, 576 k-points, spin-polarised): from 50 s (2 steps) to 2.6 min (4 steps) on 16 vCPUs, summing to 9.1 min."]}}